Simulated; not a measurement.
{"formula": "SrGeO3", "space_group": "P-1", "property": "surface energy and band edges", "of": {"face": "(0 0 1)", "termination": "2 Sr, with half a plane of O at 0.12 Å and O at 1.16 Å beneath it as cut"}, "method": {"name": "r²SCAN on a slab, with HSE06 for the band edges that are marked so", "program": "dft", "known_error": "In our tests on ten faces, ionisation energies were on average 0.4 eV off in HSE06 and 0.8 in r²SCAN, and up to 1.1 and 1.7 too low (MgO), and seven faces' affinities 0.3 and 0.4 eV off on average, and up to 0.9 and 1.2; the surface energy is untested."}, "notes": ["The band edges are the crystal's own, and leave out the face's states in the gap.", "The cut isn't flat, but goes round some atoms.", "The slab is bare and stoichiometric. A learned potential (PET-OMat) chose its cut and starting positions, from which r²SCAN relaxed it, with its middle held. A reconstruction may have been missed.", "The remaining notes are on the crystal's structure and ground state.", "The gap in r²SCAN is typically 20 to 30% too narrow, by our tests."], "values": {"surface_energy_J_per_m2": 0.88, "ionisation_energy_eV": 4.88, "electron_affinity_eV": 0.75, "ionisation_energy_hse06_eV": 5.68, "electron_affinity_hse06_eV": 0.44, "gap_at_face_eV": 3.94, "filled_surface_states_above_valence_top_eV": 0.2, "tensile_surface_stress_averaged_over_directions_N_per_m": -0.2, "outer_atoms_move_out_from_slab_middle_A": {"Sr": {"least": -0.59, "greatest": -0.32}}}, "structure": {"cell": {"a": 8.664, "b": 9.956, "c": 11.178, "alpha": 73.93, "beta": 89.95, "gamma": 77.87}, "sites": [["Sr", "2i", 0.0681, 0.1484, 0.1562], ["Sr", "2i", 0.1011, 0.1488, 0.5155], ["Sr", "2i", 0.2483, 0.4979, 0.0105], ["Sr", "2i", 0.2486, 0.5023, 0.5087], ["Sr", "2i", 0.4153, 0.8501, 0.3371], ["Sr", "2i", 0.4237, 0.8425, 0.9858], ["Ge", "2i", 0.0032, 0.4952, 0.7507], ["Ge", "2i", 0.1056, 0.7909, 0.2165], ["Ge", "2i", 0.2406, 0.2034, 0.861], ["Ge", "2i", 0.2546, 0.7949, 0.7108], ["Ge", "2i", 0.4, 0.2037, 0.359], ["Ge", "2i", 0.4972, 0.5068, 0.7487], ["O", "2i", 0.0037, 0.5866, 0.86], ["O", "2i", 0.0426, 0.4141, 0.4035], ["O", "2i", 0.0774, 0.8963, 0.635], ["O", "2i", 0.0903, 0.1094, 0.8434], ["O", "2i", 0.1234, 0.6265, 0.178], ["O", "2i", 0.1308, 0.7631, 0.3757], ["O", "2i", 0.1849, 0.3684, 0.7403], ["O", "2i", 0.2308, 0.8965, 0.1409], ["O", "2i", 0.2436, 0.76, 0.8708], ["O", "2i", 0.2507, 0.2393, 0.0035], ["O", "2i", 0.2732, 0.1024, 0.3294], ["O", "2i", 0.3148, 0.6288, 0.6745], ["O", "2i", 0.3675, 0.2398, 0.5009], ["O", "2i", 0.3836, 0.3672, 0.2382], ["O", "2i", 0.4015, 0.8937, 0.6467], ["O", "2i", 0.42, 0.0971, 0.8444], ["O", "2i", 0.4539, 0.5865, 0.3588], ["O", "2i", 0.4949, 0.4154, 0.903]], "relaxed_in": "r²SCAN", "starting_structure": "a measured one from the Crystallography Open Database", "slab": {"atoms": 120, "thickness_A": 21.4, "surface_cell": {"a": 8.66, "b": 9.96, "gamma": 77.9}}}, "ground_state": {"method": "r²SCAN", "program": "dft", "energy_above_hull_meV_per_atom": 0, "magnetic_order": "none"}, "notes_on_the_results": {"notes": ["The cut breaks 16.6 Sr–O (2.45 to 2.82 Å) bonds per nm², besides 2.4 Sr–O (3.25 Å) contacts, for the two new faces together."]}, "run_times": {"this_property": ["The learned potential PET-OMat, first guess at the structure, which DFT may not use (60 atoms): 22 s on 4 vCPUs (AMD EPYC).", "The learned potential PET-OMat, screening and relaxations of candidate slabs, 4 runs: from 4.0 min (at most 128 atoms, 1 face) to 23 min (at most 128 atoms, 13 faces) on 16 vCPUs (AMD EPYC), summing to 40 min.", "r²SCAN relaxation in a fixed cell, 6 runs (4 k-points, cell with vacuum): from 24 s (60 atoms, 5 steps) to 2.7 min (180 atoms, 6 steps) on 16 vCPUs (AMD EPYC), summing to 9.6 min.", "r²SCAN single point, 12 runs: from 18 s (60 atoms, 4 k-points, cell with vacuum) to 2.7 min (180 atoms, 6 k-points, cell with vacuum) on 16 vCPUs (AMD EPYC), summing to 10 min.", "r²SCAN single point with band energies, 5 runs: from 10 s (60 atoms, 8 k-points, bands at 1 k-point) to 5.3 min (180 atoms, 6 k-points, bands at 17 k-points, cell with vacuum) on 16 vCPUs (AMD EPYC), summing to 13 min.", "HSE06 single point with band energies (60 atoms, 8 k-points, bands at 1 k-point): 58 s on 32 vCPUs (AMD EPYC).", "HSE06 single point, 3 runs (cell with vacuum): from 84 s (60 atoms, 4 k-points) to 4.0 min (120 atoms, 4 k-points) on 16 vCPUs (AMD EPYC), summing to 7.9 min.", "Together these used 22 vCPU-hours.", "These runs were for 3 cuts of its faces together."]}}